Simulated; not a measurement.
{"formula": "Sr4AsNTe", "space_group": "Cmcm", "property": "large polarons", "method": {"name": "r²SCAN+rVV10, by Fröhlich's model and Feynman's solution of it, from the band masses, the Born charges and the vibrations at Γ, with the response to a field in r²SCAN", "program": "dft", "known_error": "In our tests on six simple semiconductors and halides, the electrons' coupling lay within 20% of the value that follows from measurements in five (listed by Devreese, arXiv:cond-mat/0004497) and was half of it in CuCl (whose measured phonon we took from memory), and holes, edges of d or f bands and compounds of Pb, Bi or Po weren't tested."}, "notes": ["Spin–orbit coupling is left out. Where an edge is made of the levels of As or Te, other than s levels, it can change that carrier's mass severalfold, and the other values change with the mass.", "Masses are in electron masses, at the polar phonons' energy from each band edge, and α is the Fröhlich coupling. The model leaves out short-range forces, which can trap a carrier whatever its α.", "Here k is in the reciprocal vectors of the cell that is given.", "The remaining notes are on the crystal's structure and ground state.", "Without spin–orbit coupling, a narrow gap in r²SCAN+rVV10 of a compound of Sb, Te, Hg or Tl can be too wide as well as too narrow."], "caution": "Some of these results are doubtful; see the notes after them.", "structure": {"cell": {"a": 7.087, "b": 16.415, "c": 7.089}, "sites": [["Sr", "4c", 0, 0.0802, 0.25], ["Sr", "4c", 0, 0.4059, 0.25], ["Sr", "8d", 0.25, 0.25, 0], ["As", "4c", 0, 0.8861, 0.25], ["N", "4c", 0, 0.2529, 0.25], ["Te", "4c", 0, 0.6067, 0.25]], "relaxed_in": "r²SCAN+rVV10", "starting_structure": "a calculated one from the Alexandria database"}, "values": {"electron_frohlich_coupling": null, "electron_polaron_binding_meV": null, "electron_polaron_mass_m_e": null, "hole_frohlich_coupling": null, "hole_polaron_binding_meV": null, "hole_polaron_mass_m_e": null, "mean_longitudinal_polar_phonon_meV": null}, "ground_state": {"method": "r²SCAN+rVV10", "program": "dft", "energy_above_hull_meV_per_atom": 13, "magnetic_order": "none"}, "notes_on_the_results": {"notes": ["A polar vibration is so soft that the coupling depends on small errors in the forces. The lowest polar one lies at 6i cm⁻¹, and its kinetic energy is 90% Sr and 10% As. Adding (2.5 meV)² to the square of each vibration's energy changes the coupling by more than our limit of 8%.", "ε∞ is 6.79 and ε₀ is too large to be sure of, and 1/ε∞ − 1/ε₀, as a mean over directions, is 0.141. The longitudinal polar modes that screen most lie between 1 and 50 meV. One mean stands for them only roughly. Of all this, only ε∞ counts as a value.", "Electrons, at the zone-boundary point k = (0, 1, 0): the conductivity mass is 0.32, and α uses ⟨√m⟩² = 0.35. Summed over the polar modes, α is 3.36, and with a mean phonon of 13 meV the length √(ħ/2mω) is 29.5 Å. The polaron is bound by 44.2 meV, and its mass is 0.76. With the band's anisotropy, the coupling is taken to add to the polaron's mass as α = 3.77 would in a round band. By direction and band, the masses run from about 0.25 to 0.83 or more, so one mass stands for them only roughly. None of these numbers for the electrons counts as a value, since they rest on that soft vibration.", "Holes, at Γ: the conductivity mass is 0.43, and α uses ⟨√m⟩² = 0.49, over 2 bands. Summed over the polar modes, α is 4.02, and with a mean phonon of 12 meV the length √(ħ/2mω) is 25.0 Å. The polaron is bound by 53.0 meV, and its mass is 1.5. With the band's anisotropy, the coupling is taken to add to the polaron's mass as α = 4.78 would in a round band. The bands' mixing, which is left out, would make the polaron heavier. By direction and band, the masses run from about 0.20 to 1.5 or more, so one mass stands for them only roughly. None of these numbers for the holes counts as a value, since they rest on that soft vibration.", "The lowest vibration at Γ, at 6i cm⁻¹, is too near zero to tell whether the crystal would distort.", "With so narrow a calculated gap, ε∞ and a light band's mass can be far off, and the polarons' values with them."]}, "run_times": {"this_property": ["r²SCAN+rVV10 finite-difference Γ-point phonons with their ground state, 2 runs (14 atoms): 6.5 min (120 k-points) and 25 min (420 k-points) on 16 vCPUs (Intel Xeon).", "r²SCAN DFPT permittivity and Born charges with their ground state (14 atoms, 120 k-points, further k-points of its own for the field's response): 2.1 min on 16 vCPUs (AMD EPYC).", "r²SCAN+rVV10 single point with band energies, 2 runs (14 atoms, 75 k-points, bands at 56 k-points): 13 to 17 s each on 16 vCPUs (Intel Xeon).", "Together these used 9.1 vCPU-hours."]}}